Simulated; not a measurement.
{"material": "amorphous Hf₄₅Y₂₈Al₂₇ oxide", "nominal_atomic_percent": {"Al": 9.91, "Hf": 16.51, "O": 63.3, "Y": 10.28}, "how_its_cells_were_made": "The learned potential PET-MAD-S 1.6 cooled 6 melts of about 99 atoms (starting temperature 4300 to 4500 K) at 94 to 99 K/ps, with its pressure corrected to DFT's, to 45% of their starting temperature, and then to 300 K in a few ps. VASP, in r²SCAN+rVV10 without spin, then relaxed each glass's atoms and volume at 0 K. Springs kept the hot anions from pairing. So fast a quench leaves more disorder than a real glass has, and the composition may really crystallise or unmix.", "cell": "Number 4 of 6. One cell's values scatter about the glass's.", "atoms_in_the_cell": {"Al": 9, "Hf": 17, "O": 64, "Y": 11}, "structure": {"method": "A learned potential's quench, last relaxed in r²SCAN+rVV10 by our DFT code.", "cubic_cell_side_angstrom": 10.678, "positions_angstrom": {"Al": [[9.07, 7.94, 1.4], [1.71, 5.24, 9.71], [4.46, 5.36, 5.36], [6.88, 10.3, 2.06], [2.63, 8.07, 4.77], [3.89, 10.19, 2.8], [9.26, 0.56, 7.89], [7.78, 6.27, 9.6], [9.66, 1.61, 2.85]], "Hf": [[0.64, 9.8, 3.24], [0.92, 0.63, 6.05], [8.27, 9.99, 4.77], [3.09, 2.9, 7.21], [1.79, 8.38, 0.6], [6.9, 5.26, 2.8], [9.89, 3.49, 8.22], [5.74, 7.92, 4.72], [1.62, 0.06, 9.13], [1.19, 5.73, 6.82], [0.94, 3.58, 4.13], [6.86, 9.43, 8.12], [6.32, 2.56, 8.01], [7.26, 2.68, 0.8], [9.95, 5.21, 0.95], [1.1, 2.52, 0.56], [4.66, 3.01, 2.87]], "O": [[2.47, 7.49, 6.48], [7.96, 4.68, 1.1], [10.17, 4.48, 6.52], [3.35, 5.93, 9.2], [6.57, 3.45, 9.79], [10.51, 8.96, 1.5], [4.06, 9.14, 4.24], [7.69, 7.96, 5.27], [5.54, 8.91, 9.52], [5.94, 0.59, 8.33], [3.14, 4.73, 6.3], [5.48, 4.32, 4.34], [0.57, 1.11, 2.15], [9.7, 2.95, 3.95], [4.92, 4.91, 1.87], [4.83, 2.36, 6.34], [1.06, 5.44, 4.62], [7.05, 0.68, 0.54], [2.37, 9.8, 1.99], [7.75, 7.53, 8.28], [8.63, 5.06, 8.68], [2.78, 3.63, 3.2], [4.33, 2.88, 8.79], [9.26, 2.25, 1.14], [8.62, 10.03, 9.15], [8.39, 0.37, 2.76], [0.02, 4.06, 10.14], [5.12, 9.99, 1.55], [0.5, 4.11, 2.11], [0.83, 6.48, 8.68], [2.94, 9.22, 9.64], [1.48, 4.0, 8.15], [0.13, 1.39, 9.75], [0.22, 10.17, 7.61], [5.04, 2.37, 0.99], [10.19, 7.05, 6.49], [1.77, 9.79, 4.97], [7.12, 1.07, 5.36], [6.23, 7.11, 2.89], [6.16, 6.21, 10.2], [8.34, 2.03, 8.52], [3.81, 6.63, 4.28], [5.57, 6.43, 6.24], [6.47, 9.76, 3.81], [5.47, 9.1, 6.6], [7.13, 3.9, 6.79], [2.46, 4.07, 0.25], [2.56, 1.22, 10.55], [10.25, 0.49, 4.48], [9.64, 8.84, 3.83], [1.81, 2.37, 5.49], [9.13, 7.0, 10.54], [8.06, 5.3, 4.45], [1.06, 6.4, 0.66], [2.53, 0.85, 7.47], [6.86, 3.04, 2.78], [7.66, 8.91, 1.25], [8.42, 10.09, 6.77], [9.17, 6.5, 2.36], [1.42, 7.74, 3.45], [3.47, 7.39, 1.16], [4.25, 1.09, 3.52], [10.2, 1.81, 6.97], [0.46, 9.31, 9.96]], "Y": [[7.72, 3.07, 4.92], [3.97, 7.69, 8.14], [9.36, 0.07, 0.34], [4.78, 0.54, 10.3], [10.03, 8.15, 8.4], [4.63, 4.47, 10.35], [2.63, 5.78, 2.41], [5.08, 0.39, 5.52], [9.95, 6.83, 4.36], [7.89, 5.97, 6.63], [5.53, 7.82, 0.81]]}}, "density": {"method": "The volume that VASP's r²SCAN+rVV10 gave after the learned potential's quench.", "known_error": "It was 4% from the measured density (root mean square) in 45 oxide glasses and dense films.", "g_per_cm3": 7.2}, "thermal_conductivity": {"method": "Calculated by the harmonic theory of Allen and Feldman, in r²SCAN+rVV10 without spin, by our plane-wave PAW DFT code. That relaxed the cell's atoms again at its volume, to 0.003 eV/Å, and found its force constants by perturbation theory, at 500 eV and Γ. They were interpolated to 4×4×4 wavevectors, with the long-ranged forces of the Born charges. A mode's diffusivity sums its couplings to the others by the heat flux, and we gave that sum's delta function a Gaussian's standard deviation of 1.2 meV, which is four spacings of the lower half of the modes. The modes have Bose–Einstein statistics, and the structure is frozen at every temperature. Anharmonicity, the long free paths of sound waves, any electrons' heat and a film's interfaces are left out.", "known_error": "It usually reads low, and it failed its check on films. For about 55 bulk oxide glasses at room temperature, it gave a median 0.8 of the measured value, and 0.65 to 1.1 for eight in ten. About a quarter of those were measured as diffusivities, which we multiplied by our own heat capacities. For 19 oxide and nitride films the median was 0.8 too, but that range was 0.5 to 1.6, and it predicted the changes between one laboratory's films no better than assuming none. In–Zn and In–Ga–Zn oxides read 0.45 to 0.75, and no oxide of Hf or Zr could be checked. Other temperatures are nearly unchecked, and the cold values can be much lower still, as Si₃N₄'s was at 100 K.", "at_300_k_w_per_m_k": 0.878, "along_x_y_and_z_at_300_k_w_per_m_k": [0.858, 0.938, 0.839], "by_temperature_w_per_m_k": {"100 K": 0.421, "150 K": 0.591, "200 K": 0.719, "250 K": 0.812, "300 K": 0.878, "400 K": 0.962, "500 K": 1.01, "600 K": 1.04}}, "dielectric_response": {"method": "Perturbation theory in r²SCAN+rVV10 by our DFT code, on a shifted 2×2×2 mesh, with the ions' part from the harmonic modes at Γ. One soft mode can dominate that part in a cell.", "known_error": "These weren't themselves checked against measurements. In 356 oxide cells both constants were a median 2% above those of a method in VASP, whose static constant erred by about 25% against measured oxides. That one was 1.6 to 1.8 times too high for five of nine films with much La or Zr, and only 0.4 to 0.6 of the four highest measured constants, those of Nb₂O₅, SrTa₂O₆, LaLuO₃ and a bismuth borate.", "electronic_dielectric_constant": 4.02, "static_dielectric_constant": 20.0, "mean_born_charges_e": {"Al": 2.91, "Hf": 4.83, "O": -2.36, "Y": 3.88}}, "run_times": ["r²SCAN+rVV10 relaxation, perturbation theory with a field and Allen–Feldman sums in our DFT code (101 atoms): 644 s on 16 vCPUs (AMD EPYC)."]}